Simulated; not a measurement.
{"formula": "VO(SO4)", "space_group": "Pnma", "property": "band gap", "method": {"name": "HSE06, without phonons or spin–orbit coupling", "program": "dft", "known_error": "In our tests on seven magnetic oxides of Ti or V, HSE06's gap was 0.9 to 2.2 eV wider than the measured one."}, "notes": ["Excitations within a partly filled d shell can absorb light far below this gap.", "Coordinates of k are in the reciprocal axes of the conventional cell.", "The remaining notes are on the crystal's structure and ground state.", "r²SCAN+U can choose the wrong magnetic order, or give one to a crystal that really has none.", "A U can give moments to a compound with one d electron that really has none, as it does the metal SrVO₃, and VO₂, whose ions really pair."], "structure": {"cell": {"a": 7.249, "b": 6.299, "c": 7.215}, "sites": [["V", "4c", 0.1624, 0.25, 0.2328], ["S", "4c", 0.3751, 0.25, 0.6283], ["O", "4c", 0.0474, 0.25, 0.9814], ["O", "4c", 0.2113, 0.25, 0.5072], ["O", "4c", 0.3781, 0.25, 0.1785], ["O", "8d", 0.1271, 0.564, 0.2517]], "relaxed_in": "r²SCAN+U (U = 1 eV on V)", "starting_structure": "a measured one from the Crystallography Open Database"}, "values": {"band_gap_eV": 3.38, "gap_type": "indirect", "valence_top_at": "zone-boundary point k = (0, 0, 0.5)", "conduction_bottom_at": "zone-boundary point k = (0, 0.5, 0.5)", "least_direct_gap_eV": 3.45, "least_direct_gap_at": "zone-boundary point k = (0, 0.5, 0.5)", "sizes_of_the_largest_moments_within_atomic_spheres_μB": {"V": 0.73, "O": 0.12}}, "ground_state": {"method": "r²SCAN+U", "program": "dft", "energy_above_hull_meV_per_atom": 0, "band_gap_eV": 1.79, "magnetic_order": "antiferromagnetic"}, "run_times": {"this_property": ["HSE06 single point with band energies (28 atoms, 36 k-points, bands at 2 k-points, spin-polarised): 1.7 min on 16 vCPUs (AMD EPYC)."]}}